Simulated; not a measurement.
{"formula": "Ca6RhAg5", "space_group": "Cmmm", "property": "electric field gradients and quadrupole couplings", "method": {"name": "r²SCAN", "program": "dft", "known_error": "In our tests on 74 crystals, 83 quadrupole couplings of various elements lay typically 10% from the measured ones, and within 25% four times in five, though small ones can be far off."}, "notes": ["The gradients are for atoms at rest. Vzz is the tensor's principal value of largest size. A coupling is the size of eQVzz/h, for the isotope's tabulated quadrupole moment Q (Stone, IAEA, INDC(NDS)-0833, 2021). A site's number counts its element's sites in the structure's order."], "caution": "Some of these results are doubtful; see the notes after them.", "values": {"sites": {"Ca1": {"Vzz_1e21_V_per_m2": 0.82, "asymmetry": 0.74, "Vzz_axis": "along b", "isotope": "43Ca", "quadrupole_coupling_size_MHz": 0.813, "highest_NQR_line_MHz": 0.164}, "Ca2": {"Vzz_1e21_V_per_m2": -0.67, "asymmetry": 0.18, "Vzz_axis": "along its bonds to Ag and Rh", "isotope": "43Ca", "quadrupole_coupling_size_MHz": 0.663, "highest_NQR_line_MHz": 0.142}, "Rh": {"Vzz_1e21_V_per_m2": null}, "Ag1": {"Vzz_1e21_V_per_m2": 2.08, "asymmetry": 0.22}, "Ag2": {"Vzz_1e21_V_per_m2": null}, "Ag3": {"Vzz_1e21_V_per_m2": null}}}, "structure": {"cell": {"a": 5.135, "b": 15.367, "c": 7.288}, "sites": [["Ca", "4k", 0, 0, 0.2365], ["Ca", "8n", 0, 0.3405, 0.2425], ["Rh", "2b", 0.5, 0, 0], ["Ag", "2c", 0.5, 0, 0.5], ["Ag", "4i", 0, 0.1699, 0], ["Ag", "4j", 0, 0.1698, 0.5]], "relaxed_in": "r²SCAN", "starting_structure": "a calculated one from the Alexandria database"}, "ground_state": {"method": "r²SCAN", "program": "dft", "energy_above_hull_meV_per_atom": 32, "magnetic_order": "none"}, "notes_on_the_results": {"notes": ["In 10²¹ V/m², Vzz comes out as +0.98 (asymmetry 0.28) at Rh, −0.46 (asymmetry 0.59) at Ag2 and +0.39 (asymmetry 0.84) at Ag3. That isn't given as a value, since it changes much with the k-points.", "At Ca1, a coarser mesh of k-points changes the gradient by 9%.", "At Ca2, a coarser mesh of k-points changes the gradient by 18%.", "At Ag1, a coarser mesh of k-points may change the gradient by up to a quarter, or by 0.04 × 10²¹ V/m² where it is small.", "Where the asymmetry is near 1, Vzz's sign and axis say little."]}, "run_times": {"this_property": ["r²SCAN single point with electric field gradients, 2 runs (12 atoms): 13 s (320 k-points) and 20 s (648 k-points) on 16 vCPUs (AMD EPYC)."]}}